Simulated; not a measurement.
{"film": "amorphous In–Ga–Zn oxide (In:Ga:Zn = 1:1:4)", "defect": "one H in an oxygen vacancy", "method": "Plane-wave PAW DFT in VASP 6.6.1, with the potentials In_d, Ga_d_GW, Zn, O and H, at 450 eV, in a periodic amorphous cell of about 72 metal atoms, made self-consistent at the one k-point (¼, ¼, ¼). Each run begins with a rough one in PBEsol, which in a charged cell gives a BRMIX warning, as it starts from neutral atoms. Every run is a single point at a structure that r²SCAN relaxed in our DFT code, in a cell that a learned potential had quenched. A defect's structure is a minimum from a search about one site. It needn't be the lowest there, nor its charge the stable one. The cell has one defect for about 100 O, and a uniform background cancels any charge. Its O are matched to the perfect film's by the least movement, which also names any vacant site, and a distance from the defect is from the nearest of that site and its H. r²SCAN and LAK are meta-GGAs, and HSE06 is a screened hybrid. A quadrupole coupling, as NMR sees it, is C_Q = eQV_zz/h, where V_zz is the largest principal value in size of the electric field gradient at the nucleus, with the atoms at rest and no spin. η is that tensor's asymmetry, from 0 to 1, and near 1 the sign of C_Q means little. Q is 2.85783 for ²H, −25.58 for ¹⁷O, 772 for ¹¹⁵In, 107 for ⁷¹Ga and 122 for ⁶⁷Zn, in mb (Pyykkö, Mol. Phys. 116, 1328, 2018), the last good to 8%. The cores are frozen, so their polarisation is left out. The atoms described are any H, any hydroxyl's O, the nearest metal to any H on metal and, where electrons are trapped, the nearby metal or pair of metals whose spheres gain most s electrons in r²SCAN. Beside an H, those must also match the metals that hold the electrons in our DFT code. If that leaves no O or no metal, the most changed one is added, which is that within 4 Å whose 1s level the defect moves most, up or down. In, Ga and Zn count as bonded to O within 2.65, 2.35 and 2.5 Å, and to H within 2.45, 2.2 and 2.25, and H to O within 1.3.", "film's_making": "The film is modelled by 6 cubic, periodic and stoichiometric cells of 156 atoms, with no surface and no hydrogen of their own. A learned potential cooled each from a melt, at 10 K/ps from 1,900 to 700 K, at no pressure. 2 more of this film's cells were dropped for beginning to crystallise. r²SCAN relaxed the cells to zero pressure, though a cube keeps a shear stress of about 1 GPa, and aged them: it put a vacancy (neutral, and +2) or a proton at each O, or a hydride beside each metal atom, relaxed, undid that and relaxed again, and kept any form that was over 0.04 eV lower with no O–O or metal–metal bond. A wider search can still find lower ones. A sputtered or ALD film isn't made so, and its structure may differ.", "known_errors": "Against PySCF's r²SCAN with all electrons in 11 small molecules, the gradients at In, Ga and Zn were on average 10 to 12% too small with the usual potentials, and 2 to 4% with semicore ones, which free the next s and p shells. With either they were about 4% too small at O, and 3% too large at H. In four cells of amorphous InGaZnO₄, semicore potentials raised In's by 10%, Ga's by 9% and Zn's by 4%. No value here is corrected for that. In five defects' cells with the usual potentials, a cutoff of 600 eV or four k-points moved an element's in r²SCAN by under 1% on average. No larger cell was tried, and no second code has repeated a film.", "lab_check": "Against seven measured couplings of Zn, Ga and O in crystalline oxides and hydroxides, r²SCAN's median miss was 20%, which misses our bar of 15%, LAK's 20% and HSE06's 18%. r²SCAN's were 20 to 26% too small at three Ga, 43% at the one Zn, and up to 17% too large at three O. With semicore potentials, which we tried afterwards, its median miss was 18%. We found none at In or H, or in a film.", "series": "Quadrupole couplings: single H atoms in oxygen vacancies in amorphous In–Ga–Zn oxide (In:Ga:Zn = 1:1:4)", "cell": {"name": "cell 1, site 103", "atoms_with_no_defect": "In12 Ga12 Zn48 O84", "side_Å": 12.49, "film's_density_g/cm³": 5.7}, "charge": "−1", "hydrogen_is": "H on metal", "metals_about_the_vacant_site_in_the_perfect_film": "Zn4", "atoms_within_4_Å_of_the_defect_or_described_below,_by_their_numbers_in_this_cell,_xyz_in_Å": "the vacant site: -0.25 0.47 0.39; H 155: 0.00 0.00 0.00; Zn 56: -0.19 0.12 -1.63; Zn 38: -0.21 -1.58 0.77; Zn 69: 0.10 2.32 0.40; O 122: -1.15 1.39 1.80; O 119: 1.77 -1.30 1.51; Zn 36: 2.28 0.70 1.60; O 152: 1.47 -0.68 -2.40; O 106: -1.64 -1.12 -2.10; Zn 62: -2.75 1.98 0.86; O 148: 1.47 2.50 1.90; O 86: 0.38 -3.06 -0.46; O 118: -0.50 1.78 -2.55; O 138: -2.44 -2.01 0.22; O 98: 1.40 2.92 -0.87; O 95: -1.59 3.39 -0.02; O 81: -3.29 0.95 -0.69; In 11: -1.74 -0.11 3.26; O 91: -0.85 -2.00 2.59; Ga 12: -3.14 -0.82 -1.04; Zn 29: -0.05 2.48 3.18; Zn 68: 3.12 0.04 -1.64; Zn 52: 1.40 -2.60 -2.11; Zn 60: -1.41 -3.07 -1.35; O 151: 3.70 0.88 0.16; Zn 43: 1.54 2.45 -2.76; In 8: -4.74 0.43 2.37", "about_this_form": ["A wider search in r²SCAN has since found a lower form at this site and charge.", "In r²SCAN this form's highest filled level lies over the conduction edge or within 0.3 eV of it, so in a larger cell the band may take its electrons.", "Its H is bonded as at charge +1, and metals nearby trap the two further electrons. Except in Ga-rich films with no In, such forms nearly always lie over their site's form at +1 in HSE06, even with the Fermi level at the conduction edge."], "nuclei": [{"nucleus": "²H of atom 155", "is": "an H on metal", "neighbours_(and_how_many_O_each_metal_has)": "Zn at 1.65 Å (3 O), Zn at 1.77 Å (4 O); nearest O at 2.55 and 2.66 Å", "C_Q_MHz": {"r²SCAN": 0.052, "LAK": 0.053, "HSE06": 0.053}, "η": {"r²SCAN": 0.63, "LAK": 0.63, "HSE06": 0.65}}, {"nucleus": "¹⁷O of atom 122", "is": "the most changed O within 4 Å", "neighbours_(and_how_many_O_each_metal_has)": "Zn at 1.94 Å (4 O), Zn at 2.07 Å (4 O), Zn at 2.10 Å (4 O), In at 2.18 Å (4 O)", "from_the_defect_Å": 1.91, "in_the_perfect_film": "Zn at 1.93 Å (4 O), In at 2.05 Å (4 O), In at 2.16 Å (5 O)", "moved_from_there_Å": 1.77, "in_the_perfect_film_in_r²SCAN": {"C_Q_MHz": 2.97, "η": 0.65}, "C_Q_MHz": {"r²SCAN": -3.15, "LAK": -2.91, "HSE06": -3.19}, "η": {"r²SCAN": 0.96, "LAK": 0.96, "HSE06": 0.93}}, {"nucleus": "⁶⁷Zn of atom 56", "is": "the nearest metal to an H on metal", "neighbours": "O at 1.93, 1.97 and 2.00 Å; H at 1.65 Å; nearest metal Zn at 2.94 Å", "from_the_defect_Å": 1.65, "in_the_perfect_film": "O at 1.95, 1.96, 1.97 and 1.99 Å; nearest metal Zn at 2.93 Å", "moved_from_there_Å": 0.08, "in_the_perfect_film_in_r²SCAN": {"C_Q_MHz": -5.1, "η": 0.96}, "C_Q_MHz": {"r²SCAN": -10.2, "LAK": -10.5, "HSE06": -10.9}, "η": {"r²SCAN": 0.54, "LAK": 0.5, "HSE06": 0.5}}, {"nucleus": "¹¹⁵In of atom 8", "is": "a metal with a share of the trapped electrons", "neighbours": "O at 2.12, 2.16, 2.29 and 2.36 Å; nearest metal Zn at 2.80 Å", "from_the_defect_Å": 4.91, "in_the_perfect_film": "O at 2.08, 2.11, 2.12, 2.16 and 2.23 Å; nearest metal Zn at 2.91 Å", "moved_from_there_Å": 0.31, "s_electrons_gained_in_r²SCAN": 0.13, "in_the_perfect_film_in_r²SCAN": {"C_Q_MHz": 163, "η": 0.87}, "C_Q_MHz": {"r²SCAN": -257, "LAK": -270, "HSE06": -280}, "η": {"r²SCAN": 0.19, "LAK": 0.16, "HSE06": 0.18}}, {"nucleus": "¹¹⁵In of atom 11", "is": "a metal with a share of the trapped electrons", "neighbours": "O at 2.08, 2.18, 2.20 and 2.32 Å; nearest metal Zn at 3.10 Å", "from_the_defect_Å": 3.29, "in_the_perfect_film": "O at 2.01, 2.05, 2.08 and 2.10 Å; nearest metal Zn at 3.08 Å", "moved_from_there_Å": 0.36, "s_electrons_gained_in_r²SCAN": 0.05, "in_the_perfect_film_in_r²SCAN": {"C_Q_MHz": -143, "η": 0.7}, "C_Q_MHz": {"r²SCAN": -250, "LAK": -242, "HSE06": -263}, "η": {"r²SCAN": 0.38, "LAK": 0.48, "HSE06": 0.42}}], "other_atoms_within_4_Å": {"columns": "the atom (and its neighbours), its distance from the defect in Å, C_Q in MHz in the perfect film in r²SCAN, the same here in r²SCAN, LAK and HSE06, and η here in r²SCAN", "rows": ["Zn 38 (4 O and 1 H, was 5 O) 1.77 8.1 -13.7 -14.0 -14.1 0.30", "Zn 69 (4 O) 1.89 20.1 36.0 36.8 36.5 0.43", "O 119 (Zn4) 2.66 -3.26 -3.61 -3.54 -3.69 0.79", "Zn 36 (4 O) 2.81 16.3 20.3 20.7 20.4 0.17", "O 152 (Zn4) 2.90 -0.96 0.64 0.68 0.61 0.40", "O 106 (GaZn3) 2.90 2.16 2.30 2.11 2.39 0.77", "Zn 62 (4 O) 2.95 15.3 -13.3 -13.5 -13.7 0.59", "O 148 (InZn3) 3.05 -3.47 -3.66 -3.55 -3.79 0.93", "O 86 (InZn3) 3.11 -1.81 1.89 1.82 1.95 0.94", "O 118 (InZn3) 3.15 -3.16 -3.58 -3.41 -3.77 0.91", "O 138 (GaZn3) 3.17 2.67 3.00 2.87 3.12 0.14", "O 98 (GaZn2, was GaZn3) 3.21 1.69 4.13 3.92 4.28 0.53", "O 95 (In2Zn2) 3.24 2.13 -2.90 -2.72 -3.17 0.10", "O 81 (GaZn2) 3.27 3.51 -4.09 -3.91 -4.26 0.71", "O 91 (InZn3) 3.36 -3.43 -3.07 -2.96 -3.17 0.79", "Ga 12 (4 O) 3.41 15.8 -14.5 -14.6 -15.3 0.88", "Zn 29 (4 O) 3.44 14.6 24.3 24.6 24.5 0.74", "Zn 68 (4 O) 3.53 21.4 26.7 27.2 27.1 0.45", "Zn 52 (4 O) 3.63 10.4 9.8 10.1 10.0 0.78", "Zn 60 (5 O) 3.64 -13.9 -14.1 -14.4 -14.5 0.49", "O 151 (GaZn3) 3.81 -1.35 -1.45 -1.41 -1.54 0.60", "Zn 43 (5 O) 4.00 -20.5 -19.5 -19.8 -20.0 0.57"]}, "run_times": ["r²SCAN ground state, with core levels and field gradients, in VASP, 2 runs (156 atoms): 604 to 739 s each on 16 vCPUs (AMD EPYC).", "LAK ground state, with core levels and field gradients, in VASP (156 atoms): 951 s on 16 vCPUs (AMD EPYC).", "HSE06 ground state, with core levels and field gradients, in VASP (156 atoms): 3,958 s on 16 vCPUs (AMD EPYC)."]}